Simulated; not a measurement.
{"formula": "ZrVO2Cl2", "space_group": "Pmm2", "property": "magnetic ordering temperature, exchange couplings and magnons", "method": {"name": "r²SCAN+U+rVV10 (U = 1 eV on V) fit to collinear orders' energies, with a classical Monte Carlo", "program": "The DFT code and UppASD 6.0.2", "known_error": "On oxides and fluorides with a U it was mostly too low, and came within a quarter of the measured ordering temperature for 7 of 9 in our first test but only 1 of 11 in a second, where it gave 0.1 to 2 times the measured one, and it was far too high for a ferromagnetic iodide."}, "notes": ["These values belong to the calculated collinear order, which may well not be the real one, and another order would have others.", "The couplings are from the energies of collinear orders, with the relaxed crystal held. 16 runs were made, in cells of up to 24 atoms. The k-meshes have 27 to 54 points. The order's distortion, which is averaged out of the structure, is left out of these runs too. It lowers the calculated order, so the model can understate that order's stability and its ordering temperature.", "The model leaves out anisotropy, which can hold a collinear order against a small gain.", "The Curie–Weiss temperature is much rougher than an ordering temperature, and can have the wrong sign where couplings compete.", "A coupling's neighbours are the number of such pairs that an atom of its first site has, on average.", "With the same couplings, quantum spins S would have mean-field and Curie–Weiss temperatures (S + 1)/S times as large as these classical ones.", "With a U the couplings and magnons may still be too strong. Classical spins order too low, which can hide that in the temperature.", "The remaining notes are on the crystal's structure and ground state.", "In our tests on oxides, the gap in r²SCAN with a U missed measured ones by 0.5 eV on average, and was about as often too wide as too narrow.", "r²SCAN+U+rVV10 can choose the wrong magnetic order, or give one to a crystal that really has none."], "caution": "Some of these results are doubtful; see the notes after them.", "structure": {"cell": {"a": 3.48, "b": 4.12, "c": 7.612}, "sites": [["Zr", "1a", 0, 0, 0], ["V", "1d", 0.5, 0.5, 0.2204], ["O", "1b", 0, 0.5, 0.0353], ["O", "1c", 0.5, 0, 0.1488], ["Cl", "1b", 0, 0.5, 0.4382], ["Cl", "1c", 0.5, 0, 0.7518]], "relaxed_in": "r²SCAN+U+rVV10 (U = 1 eV on V)", "starting_structure": "a calculated one from the Open Quantum Materials Database"}, "values": {"neel_temperature_K": null, "mean_field_temperature_K": null, "curie_weiss_temperature_K": -38, "model_keeps_the_order": false, "magnon_bandwidth_meV": null, "mean_spins_with_what_they_induce_μB": {"V": 3.0}, "chief_couplings": [{"pair": "V–V", "distance_Å": 3.48, "neighbours": 2, "spins": "half opposed", "J_meV": -0.14}, {"pair": "V–V", "distance_Å": 4.12, "neighbours": 2, "spins": "opposed", "J_meV": -3.99}, {"pair": "V–V", "distance_Å": 5.39, "neighbours": 4, "spins": "half opposed", "J_meV": -0.32}, {"pair": "V–V", "distance_Å": 6.96, "neighbours": 2, "spins": "opposed", "J_meV": -0.15}]}, "ground_state": {"method": "r²SCAN+U+rVV10", "program": "dft", "energy_above_hull_meV_per_atom": 182, "magnetic_order": "antiferromagnetic"}, "notes_on_the_results": {"notes": ["They are fitted to E = −Σ J e·e over pairs of unit vectors, so a positive J favours parallel spins. There are 5 couplings, out to 7.6 Å, which take in those of longer bonds. Of the couplings, 1 is too small to tell from none, and taken as none. The fit misses the energies by 0.01 meV per spin, where those energies span 9.3 meV per spin. One of the orders lies 0.20 meV per spin below the calculated order.", "All of one atom's couplings add up to: V +8.28 meV. In such a sum each counts as positive where it favours this order. In the model, parallel spins lie 9.1 meV per spin above this order, with the structure held.", "Cooled in UppASD, the model ends in a spiral or canted state, 0.22 meV per spin below this order. That gain is 5.0% of the cooled state's energy. In that state the V–V pairs at 5.39 Å that are parallel in this order have a mean cosine of −0.87, and the V–V pairs at 6.96 Å that are opposed in this order have a mean cosine of +0.50.", "In a classical Monte Carlo (UppASD) the cooled state orders at 5.2 K, against 34 K in mean field. Since that state isn't the collinear order that was calculated, neither of its temperatures is given as a value. In two directions or three the order has next to no stiffness against a slow twist, since its couplings are weak there, or cancel. The Monte Carlo's figure then rests on what little holds the order together, and on the shape of the sample that was simulated, so it isn't given as a value. Whether and where the real crystal orders would also depend on quantum fluctuations and on the anisotropy, which is left out.", "The remaining notes are on the crystal's structure and ground state.", "In its magnetic order, a distortion shifts atoms by up to 0.01 Å, which is averaged out in the structure that is given."]}, "run_times": {"this_property": ["r²SCAN+U+rVV10 single point, 4 runs (24 atoms, spin-polarised): from 13 s (3×3×3 k-mesh) to 18 s (30 k-points) on 16 vCPUs, summing to 64 s.", "r²SCAN+U+rVV10 single point, 12 runs (12 atoms, spin-polarised): from 10 s (40 k-points) to 33 s (48 k-points) on 4 vCPUs, summing to 3.5 min.", "UppASD, classical Heisenberg Monte Carlo temperature scan with the model's ground state (4 spins and 20 couplings per cell, supercells of some thousands of spins): 47 s on 16 vCPUs (Intel Xeon).", "Together these used 44 vCPU-minutes."]}}